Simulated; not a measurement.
{"material": "amorphous B₆₇Si₃₃ at 2.171 g/cm³", "family": "covalent amorphous films", "design": {"base": "B", "second": "Si", "second_percent": 33, "third": null, "third_percent": 0, "fourth": null, "fourth_percent": 0, "packing": 91}, "nominal_atomic_percent": {"B": 67.0, "Si": 33.0}, "method": "One cell of this glass, which learned potentials quenched from the melt and DFT then relaxed. One cell's values scatter about the glass's. Springs hindered gas molecules from forming while it was hot, and where there is Si they also hinder any O from bonding to C or H. The density is an input. So fast a quench leaves far more dangling bonds than a real film has, and the composition may really crystallise or unmix. VASP then calculated the cells in r²SCAN+rVV10 at one k-point, without spin. A cell counts as relaxed if no force is over 0.15 eV/Å. A learned potential proposes how the ions follow a strain or a field, and directions in which it slides are pinned. That can leave one cell's modulus a fifth too high. The moduli are Voigt's averages, an upper bound. Neighbours are counted within 0.4 Å of the sum of their covalent radii but not across four-membered rings, and their means are over the atoms other than hydrogen. The mean bond length averages each kind of bond's median, and leaves out bonds to hydrogen. The formation energy is from the elements' crystals and molecules, whose runs had their own cutoff and k-meshes, with no correction. The electrons' responses are plain r²SCAN's. The spectrum is of independent electrons on a finer mesh, with the empty bands raised by HSE06's shift. The index is at 633 nm, from ε∞ in a finite field, with that spectrum's dispersion. A defect's absorption can pull a cell's index below √ε∞.", "check_against_measurements": {"summary": "Against measurements on deposited films, at their measured densities, this method's mean error, and its root-mean-square error in a change, were: Young's modulus 15% high and 31% (9 cases, and 4 with no value); index 31% high and 76% (10 cases, and 7 with no value); dielectric constant κ 4% low and 23% (13 cases, and 1 with no value). Over amorphous materials of all sorts, they were 1% high and 2% for 50 bond lengths, and 1% high and 13% for 53 coordination numbers. The index did no better than predicting no change. No formation energy or thermal conductivity was compared.", "properties": {"Young's modulus": {"bar": "missed, with an error in a change of 31%, against a bar of 22% and 143% for predicting no change", "least_change_taken_as_resolved": "37%"}, "dielectric constant κ": {"bar": "missed, with an error in a change of 23%, against a bar of 15% and 40% for predicting no change", "least_change_taken_as_resolved": "27%"}, "mean bond length": {"bar": "missed, with an error in a change of 2.7% among films, against a bar of 2% and 22% for predicting no change", "least_change_taken_as_resolved": "4%"}, "mean coordination number": {"bar": "missed, with an error in a change of 13% (15% among films), against a bar of 10% and 69% for predicting no change", "least_change_taken_as_resolved": "17%"}}, "failed": {"refractive index": "an error in a change of 76%, against a bar of 3.5% and 18% for predicting no change"}}, "atoms_in_the_cell": {"B": 66, "Si": 33}, "density_g_per_cm3": 2.171, "youngs_modulus_gpa": 155.719, "mean_coordination": 5.111, "mean_bond_length_angstrom": 1.953, "formation_energy_ev_per_atom": 0.346, "pressure_gpa": -3.578, "bulk_modulus_gpa": 91.003, "shear_modulus_gpa": 64.092, "hse06_gap_between_levels_at_gamma_ev": 0.337, "failures": ["It gave no response to a field. Its gap in r²SCAN is under 0.25 eV, which is too narrow for a finite field."], "structure_from_the_learned_potential": {"cubic_cell_side_angstrom": 10.785, "positions_angstrom": {"B": [[8.178, 2.47, 6.487], [3.592, 6.703, 10.472], [6.38, 7.251, 10.437], [5.934, 2.407, 2.669], [4.834, 7.949, 10.13], [2.117, 6.291, 9.701], [9.425, 6.586, 8.973], [10.71, 2.947, 2.749], [10.531, 3.9, 8.703], [6.885, 10.031, 0.802], [9.241, 4.911, 9.514], [8.41, 9.921, 10.542], [2.427, 4.174, 1.941], [8.096, 10.741, 5.042], [5.917, 8.524, 0.777], [1.382, 4.411, 9.565], [9.716, 1.574, 0.068], [8.281, 9.738, 8.84], [3.492, 3.091, 1.357], [8.402, 1.288, 3.898], [0.64, 10.323, 1.33], [9.549, 1.454, 6.99], [5.14, 6.155, 10.054], [7.286, 1.573, 5.262], [1.389, 1.085, 8.948], [9.229, 5.063, 7.793], [1.26, 8.292, 6.879], [5.823, 0.624, 8.677], [6.143, 4.067, 3.333], [4.301, 0.34, 9.394], [9.989, 6.072, 10.577], [10.572, 4.369, 10.515], [8.427, 10.163, 1.452], [5.455, 5.299, 2.271], [1.458, 9.907, 7.119], [4.934, 2.198, 1.302], [0.985, 4.428, 2.935], [8.5, 2.818, 4.8], [9.75, 0.28, 4.344], [9.997, 2.092, 4.146], [0.42, 6.013, 2.685], [8.336, 1.807, 9.921], [9.948, 4.464, 2.496], [2.318, 8.902, 8.177], [7.481, 0.424, 9.559], [0.917, 5.677, 10.78], [10.601, 7.345, 7.851], [9.491, 10.717, 6.093], [5.231, 3.752, 1.787], [1.59, 5.523, 1.598], [2.998, 1.396, 9.332], [1.273, 4.026, 7.742], [7.174, 10.759, 7.916], [9.856, 2.816, 5.904], [8.415, 2.493, 0.712], [10.206, 5.976, 6.527], [10.477, 4.17, 6.827], [1.051, 5.061, 6.272], [1.156, 10.211, 8.762], [10.652, 1.231, 5.558], [0.992, 6.734, 6.69], [9.859, 10.668, 0.565], [9.959, 3.258, 1.0], [7.948, 0.741, 6.655], [1.557, 7.32, 8.361], [0.373, 7.203, 9.798]], "Si": [[3.144, 2.064, 4.654], [10.112, 9.427, 7.589], [3.694, 5.968, 1.637], [8.935, 6.659, 5.018], [2.264, 2.81, 10.538], [10.279, 1.902, 8.813], [5.726, 4.345, 9.083], [9.102, 6.194, 1.591], [0.687, 1.705, 1.188], [6.541, 8.846, 7.559], [7.393, 4.198, 7.273], [3.924, 8.278, 1.182], [7.837, 7.736, 9.239], [1.737, 0.752, 5.99], [7.698, 3.746, 10.105], [8.148, 4.539, 3.867], [5.587, 0.705, 0.087], [5.873, 4.617, 5.445], [7.85, 8.773, 5.606], [2.362, 2.339, 7.541], [0.517, 9.234, 10.317], [6.734, 6.6, 1.504], [2.584, 5.635, 7.61], [4.624, 2.294, 8.379], [3.479, 1.307, 2.43], [4.268, 9.189, 8.65], [5.5, 2.377, 4.704], [7.572, 1.377, 2.12], [10.136, 7.537, 3.237], [10.024, 9.826, 2.735], [3.876, 5.815, 5.542], [2.158, 4.351, 4.666], [2.577, 10.168, 1.366]]}}, "structure_relaxed_by_dft": {"cubic_cell_side_angstrom": 10.785, "positions_angstrom": {"B": [[8.156, 2.456, 6.483], [3.599, 6.707, 10.478], [6.403, 7.269, 10.462], [5.908, 2.391, 2.664], [4.837, 7.953, 10.148], [2.129, 6.271, 9.675], [9.41, 6.592, 8.997], [10.714, 2.933, 2.764], [10.554, 3.912, 8.712], [6.881, 10.038, 0.937], [9.223, 4.926, 9.511], [8.354, 9.948, 10.549], [2.407, 4.091, 1.836], [8.083, 10.756, 5.016], [5.913, 8.517, 0.843], [1.386, 4.394, 9.567], [9.694, 1.564, 0.12], [8.275, 9.793, 8.829], [3.58, 3.123, 1.319], [8.394, 1.29, 3.871], [0.698, 10.396, 1.365], [9.537, 1.421, 6.985], [5.173, 6.158, 10.076], [7.277, 1.557, 5.247], [1.356, 1.102, 8.971], [9.199, 5.064, 7.787], [1.249, 8.31, 6.881], [5.876, 0.624, 8.727], [6.097, 4.056, 3.352], [4.323, 0.329, 9.395], [10.001, 6.061, 10.582], [10.557, 4.352, 10.497], [8.479, 10.09, 1.451], [5.386, 5.33, 2.338], [1.465, 9.933, 7.113], [4.995, 2.202, 1.225], [1.028, 4.379, 2.938], [8.477, 2.811, 4.796], [9.744, 0.294, 4.327], [9.985, 2.09, 4.152], [0.464, 5.981, 2.713], [8.377, 1.824, 9.904], [9.967, 4.442, 2.491], [2.307, 8.902, 8.185], [7.488, 0.476, 9.512], [0.929, 5.629, 10.773], [10.566, 7.337, 7.838], [9.465, 10.694, 6.07], [5.224, 3.767, 1.834], [1.604, 5.498, 1.577], [2.981, 1.352, 9.381], [1.318, 4.045, 7.764], [7.153, 10.742, 7.889], [9.846, 2.794, 5.905], [8.385, 2.469, 0.724], [10.216, 5.969, 6.528], [10.459, 4.154, 6.847], [1.054, 5.026, 6.293], [1.149, 10.232, 8.767], [10.656, 1.223, 5.552], [0.963, 6.746, 6.703], [9.884, 10.635, 0.574], [9.921, 3.227, 1.027], [7.934, 0.731, 6.628], [1.55, 7.313, 8.366], [0.349, 7.185, 9.768]], "Si": [[3.136, 2.065, 4.597], [10.123, 9.417, 7.61], [3.639, 6.004, 1.663], [8.938, 6.659, 5.016], [2.281, 2.837, 10.552], [10.26, 1.915, 8.795], [5.721, 4.374, 9.084], [9.137, 6.203, 1.599], [0.692, 1.736, 1.22], [6.504, 8.848, 7.564], [7.366, 4.205, 7.234], [3.905, 8.295, 1.174], [7.832, 7.769, 9.234], [1.753, 0.756, 5.961], [7.694, 3.766, 10.143], [8.095, 4.539, 3.909], [5.685, 0.698, 0.054], [5.791, 4.633, 5.439], [7.842, 8.795, 5.6], [2.339, 2.322, 7.562], [0.495, 9.255, 10.313], [6.735, 6.569, 1.531], [2.61, 5.666, 7.528], [4.575, 2.332, 8.397], [3.599, 1.306, 2.389], [4.28, 9.172, 8.609], [5.479, 2.342, 4.758], [7.524, 1.307, 2.102], [10.218, 7.521, 3.26], [10.08, 9.817, 2.748], [3.878, 5.984, 5.397], [2.169, 4.382, 4.676], [2.61, 10.189, 1.325]]}}, "run_times": ["melt and quenches on learned NEPs in LAMMPS, and an anneal on PET-MAD-S 1.6, 6 runs (99 to 101 atoms): 4,663 to 5,884 s each on 4 vCPUs (AMD EPYC).", "r²SCAN+rVV10 relaxation in VASP, 6 runs (99 to 101 atoms): 346 to 851 s each on 16 vCPUs (AMD EPYC, Intel Xeon).", "r²SCAN response to a field in VASP, with no result, 3 runs: 25 to 53 s each on 16 vCPUs (AMD EPYC, Intel Xeon).", "r²SCAN+rVV10 elastic constants in VASP, 4 runs (99 to 101 atoms): 609 to 833 s each on 16 vCPUs (AMD EPYC, Intel Xeon).", "HSE06 levels in VASP, 4 runs (99 to 101 atoms): 45 to 54 s each on 16 vCPUs (AMD EPYC, Intel Xeon).", "r²SCAN optical spectrum in VASP, 4 runs (99 to 101 atoms): 184 to 223 s each on 16 vCPUs (AMD EPYC, Intel Xeon).", "r²SCAN response to a field in VASP (101 atoms): 1,045 s on 16 vCPUs (AMD EPYC).", "r²SCAN+rVV10 force constants in VASP (101 atoms): 621 s on 16 vCPUs (AMD EPYC).", "r²SCAN+rVV10 elastic constants in VASP, with no result, 2 runs: 308 to 406 s each on 16 vCPUs (AMD EPYC, Intel Xeon)."]}